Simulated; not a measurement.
{"property": "XPS core-level shifts at a defect", "host": "monoclinic HfO₂", "formula": "HfO2", "space_group": "P2_1/c", "defect": "F on a site of O next to a vacancy of O", "symbol": "F_O–v_O(+1)", "charge": 1, "series": ["Core-level shifts of F in monoclinic HfO₂", "Core-level shifts of the host's atoms around a guest on a site of O next to a vacancy of O in monoclinic HfO₂"], "method": "Every value is calculated by DFT, and not measured, in the plane-wave PAW program VASP 6.6.1. The cell has 144 sites, on a lattice from r²SCAN in our DFT code, with one mean-value k-point, a cutoff of 410 eV and the PAW files F, Hf_sv_GW and O. The start is the lowest state of this charge in an earlier search of many sites, shapes and spins, in r²SCAN and HSE06. Its relaxation is in the meta-GGA r²SCAN, as a closed shell. That state's bonds, charges and core levels are used to choose at most three atoms, within 5.5 Å of the defect. On that structure, r²SCAN, the screened hybrid HSE06 and the GGA PBEsol give each one's binding energy as the difference of two total energies (ΔSCF), without and with a whole core hole. Its electron leaves the cell, the valence electrons relax, and the atoms and the other core electrons are held. The hole has no spin, and there is no spin–orbit coupling. Such an energy holds a constant of the PAW file, so only its shift is given, from a reference in the same supercell. Our own code aligns each cell with the perfect one by its far atoms' core levels, and takes out the potential of a charged defect's images, as Kumagai and Oba's point charges (Phys. Rev. B 89, 195205) in the crystal's calculated static permittivity. Bader charges are from critic2, with the smooth valence density summed in the whole density's basins, so they can differ from all-electron ones. The warm-ups start from neutral atoms' density, which in a charged cell draws a harmless warning from VASP's mixer (BRMIX).", "definitions": "A positive shift is to a higher binding energy. It's that between two peaks of one sample, with one Fermi level, in the limit of few defects. A defect that moves the Fermi level also moves all the peaks together, which isn't counted. A charged defect's own potential is counted, with no screening by free carriers or by a nearby defect of the other sign. The initial-state part is from the Kohn–Sham core level in the ground state, and the screening part is the rest, which is negative where the electrons screen the hole better than at the reference. The final state is the one that an SCF with a closed shell reached, and there are no satellites, widths or intensities. Few atoms lie beside a dilute defect, so a shift doesn't show that its peak could be seen. A small v is a vacancy.", "lab_check": "This method missed its lab check, whose mark was a mean miss of 25%. On 36 shifts of a host's atom with one or two known bonds changed, r²SCAN's mean miss was 0.63 eV, or 56% of the measured shifts' mean size (59% in HSE06 and 52% in PBEsol). Of the 34 that were measured at 0.3 eV or more, it gave 33 the right sign and 1 almost no shift, but it gave the smaller shift of Si–H in silicon the wrong sign. All are lines of O, C, Si, Ge or As, so no metal's line was checked, and none was measured at a lone defect in a bulk crystal. They are of the same bond at a surface, at an interface or in a film, where its strain, screening and charge differ. Our shift was too large in 13 of the 14 where our defect was charged (mostly O–H), and too small in 15 of the 22 where it was neutral. On 6 shifts between two forms of a guest, mostly in heavily doped or implanted samples, r²SCAN's mean miss was 2.55 eV (89%), with every sign right. Most of that miss is from two shifts in SiO₂ between forms of opposite charge, which it made about 2.5 times too large.", "known_error": "In our tests in r²SCAN, a cell about twice as large moved 35 shifts at 16 charged defects by a mean 0.02 eV (1.5% of their mean size) and at most 0.08, and 12 shifts at 6 neutral ones by a mean 0.04 eV (6%) and at most 0.15, at a deep defect in silicon. A cutoff of 600 eV with harder PAW files for the light elements moved 20 shifts by a mean 0.01 eV (0.7%). Like atoms' core levels in the perfect cells differ by up to 0.04 eV, and mostly by under 0.01, so a shift of under 0.1 eV means little. Searching 61 defects again, with three times the random moves, found a lower state at 7 of their 183 stable charges (4%).", "notes": ["In our tests on a few gas molecules, this PAW file for Hf, with its frozen core, made Hf 4f shifts from the HfO₂ molecule's line about 0.3 eV (19%) larger than all-electron ΔSCF's in PySCF."], "lines": [{"line": "F 1s", "atom": "F1", "which": "the defect's own F", "neighbours_in_r²SCAN": "3 Hf at 2.15 to 2.28 Å and 6 O at 2.48 to 2.77 Å", "Bader_charge_in_r²SCAN_e": -0.8, "against": "the line of F_O(+1) in the same crystal", "shift_eV": {"r²SCAN": -0.09, "HSE06": -0.1, "PBEsol": -0.08}, "agreement_between_methods": "The three methods agree that it's within 0.1 eV of zero. They span 0.02 eV.", "parts_in_r²SCAN_eV": {"initial_state": -0.03, "screening": -0.06}, "alignment_and_images_included_in_r²SCAN_eV": -0.05, "reference_sites_in_r²SCAN": [{"neighbours": "3 Hf at 2.15 to 2.28 Å and 6 O at 2.48 to 2.77 Å", "Bader_charge_e": -0.79}]}, {"line": "Hf 4f", "atom": "Hf2", "which": "the Hf whose bonds the defect changes most, or one of several such, which is on or near a site of its own, 2.1 Å from the nearest part of the defect", "neighbours_in_r²SCAN": "5 O at 2.04 to 2.19 Å and 1 F at 2.15 Å", "Bader_charge_in_r²SCAN_e": 2.3, "against": "the line of Hf in the perfect crystal", "shift_eV": {"r²SCAN": -0.12, "HSE06": -0.12, "PBEsol": -0.03}, "agreement_between_methods": "The three methods don't settle the sign, as at least one is within 0.1 eV of zero. They span 0.09 eV.", "parts_in_r²SCAN_eV": {"initial_state": 0.28, "screening": -0.4}, "alignment_and_images_included_in_r²SCAN_eV": 0.14, "reference_sites_in_r²SCAN": [{"neighbours": "7 O at 2.04 to 2.25 Å", "Bader_charge_e": 2.65}]}, {"line": "O 1s", "atom": "O11", "which": "of the O at and around the defect, the one with the largest initial-state shift, which is on or near a site of its own, 2.5 Å from the nearest part of the defect", "neighbours_in_r²SCAN": "4 Hf at 2.12 to 2.29 Å", "Bader_charge_in_r²SCAN_e": -1.36, "against": "the line of O on the same kind of site in the perfect crystal", "shift_eV": {"r²SCAN": 0.39, "HSE06": 0.39, "PBEsol": 0.4}, "shift_from_the_mean_line_of_all_its_sites_eV": {"r²SCAN": 0.64, "HSE06": 0.65, "PBEsol": 0.63}, "agreement_between_methods": "The three methods agree on the sign. They span 0.01 eV, or 3% of their mean size.", "parts_in_r²SCAN_eV": {"initial_state": 0.48, "screening": -0.09}, "alignment_and_images_included_in_r²SCAN_eV": 0.13, "reference_sites_in_r²SCAN": [{"is_this_atom's": true, "share": 0.5, "neighbours": "4 Hf at 2.14 to 2.25 Å", "Bader_charge_e": -1.35, "shift_from_the_mean_eV": 0.24}, {"share": 0.5, "neighbours": "3 Hf at 2.04 to 2.14 Å", "Bader_charge_e": -1.29, "shift_from_the_mean_eV": -0.24}]}], "structure_in_r²SCAN": {"shape": "One F lies on a 3-fold site of O, with 3 Hf at 2.15 to 2.28 Å and 6 O at 2.48 to 2.77 Å. A 4-fold site of O is empty, 2.86 Å from the F. The empty site of O is of kind 1 of 2, which has 4 Hf at 2.14 to 2.25 Å in the perfect crystal. The site of O that holds F is of kind 2 of 2, which has 3 Hf at 2.04 to 2.14 Å in the perfect crystal.", "largest_force_eV_per_Å": 0.02, "triplet_above_the_closed_shell_at_this_structure_and_k_point_eV": 1.59, "nearest_and_most_shifted_atoms": {"columns": "atom, x, y and z (Å from the defect's middle), Bader charge (e), and initial-state shift (eV; F 1s, Hf 4f and O 1s) from its own site in the perfect crystal, or for one of the defect's own atoms from its reference", "rows": ["F1 -1.152 0.187 -0.825 -0.80 -0.03", "Hf2 0.643 1.345 -0.562 +2.30 +0.28", "Hf3 2.716 -1.289 -0.153 +2.10 -0.12", "Hf4 -2.465 -1.398 -0.096 +2.67 +0.50", "Hf5 0.068 -1.735 2.027 +2.50 +0.10", "Hf6 2.305 0.853 2.450 +2.44 -0.15", "Hf7 -1.977 0.905 -2.827 +2.66 +0.41", "O8 -3.412 -0.270 -1.749 -1.35 +0.37", "O9 3.441 -0.661 1.740 -1.31 +0.24", "O10 -0.232 1.917 -2.445 -1.29 +0.25", "O11 1.653 2.299 1.042 -1.36 +0.48", "O12 0.730 -0.260 3.378 -1.37 +0.23", "O13 1.566 -0.250 -1.740 -1.37 +0.34", "O14 -1.618 -0.606 1.691 -1.30 +0.27", "O15 1.623 -2.826 1.044 -1.36 +0.24", "O16 -0.671 -2.343 0.101 -1.30 +0.29", "O17 2.104 2.423 -1.553 -1.34 +0.40", "O18 -2.604 2.333 -4.183 -1.34 +0.32", "O19 -3.460 -2.843 1.061 -1.34 +0.42"]}, "references": {"F_O(+1)": "One F lies on a 3-fold site of O, with 3 Hf at 2.15 to 2.28 Å and 6 O at 2.48 to 2.77 Å. The site of O that holds F is of kind 2 of 2, which has 3 Hf at 2.04 to 2.14 Å in the perfect crystal."}, "primitive_cell_Å": ["5.1136 0.0000 -0.0068", "0.0000 5.1816 0.0000", "-0.8647 0.0000 5.2237"], "supercell_matrix": [[-1, 2, -1], [1, 2, 1], [2, -1, -1]], "nearest_image_Å": 12.4}, "run_times": ["r²SCAN relaxation in VASP, with core levels and a triplet's single point (143 atoms): 703 s on 16 vCPUs (AMD EPYC).", "r²SCAN relaxation of the perfect cell in VASP, with core levels and Bader charges (144 atoms): 341 s on 16 vCPUs (AMD EPYC).", "r²SCAN relaxation in VASP, with core levels, a triplet's single point and Bader charges (144 atoms): 707 s on 16 vCPUs (AMD EPYC).", "r²SCAN single point in VASP, and its Bader charges in critic2, 3 runs (143 to 144 atoms): 243 to 326 s each on 16 vCPUs (AMD EPYC).", "r²SCAN single points without a core hole and with each, in VASP, from a semilocal warm-up, 4 runs (143 to 144 atoms): 580 to 1,034 s each on 16 vCPUs (AMD EPYC).", "HSE06 single point without a core hole, in VASP, from a semilocal warm-up, 3 runs (143 to 144 atoms): 1,096 to 1,950 s each on 16 vCPUs (AMD EPYC, Intel Xeon).", "HSE06 single point with a core hole, in VASP, from a semilocal warm-up, 7 runs (143 to 144 atoms): 1,254 to 1,667 s each on 16 vCPUs (AMD EPYC, Intel Xeon).", "PBEsol single points without a core hole and with each, in VASP, from a semilocal warm-up, 4 runs (143 to 144 atoms): 345 to 549 s each on 16 vCPUs (AMD EPYC, Intel Xeon).", "PBEsol single point without a core hole, in VASP, from a semilocal warm-up (144 atoms): 222 s on 16 vCPUs (AMD EPYC)."]}